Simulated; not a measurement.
{"formula": "In2SbP", "space_group": "I-42d", "property": "effective masses", "method": {"name": "r²SCAN+rVV10 without spin–orbit coupling or phonons, as the bare bands' conductivity masses, averaged over each edge's carriers at 300 K", "program": "The DFT code and BoltzTraP2 26.3.1", "known_error": "In our tests against HSE06 with spin–orbit coupling, r²SCAN's mean masses were 8% off for the electrons of 12 semiconductors and 13% off for the holes of nine, which were mostly too light."}, "notes": ["A carrier's mass is the harmonic mean over directions.", "The distance to the next band is the least at one k-point, among the states within 0.1 eV of the edge.", "A density-of-states mass gives the effective density of states at 300 K, and can lie under the conductivity mass where a band isn't parabolic.", "Spin–orbit coupling on its heavy atoms can change the masses markedly.", "The remaining notes are on the crystal's structure and ground state.", "With spin–orbit coupling a gap in r²SCAN+rVV10 is usually too narrow, so it needn't be nearer the real one than the gap without."], "caution": "The crystal's structure or ground state is in some doubt; see the notes after the results.", "values": {"electron_mass_mₑ": 0.045, "electron_masses_by_direction_mₑ": {"in the ab plane": 0.047, "along c": 0.042}, "electron_density_of_states_mass_mₑ": 0.041, "effective_density_of_conduction_states_at_300_K_per_cm3": 2.1e+17, "conduction_bottom_at": "Γ", "distance_to_the_next_conduction_band_eV": 1.01, "hole_mass_mₑ": 0.37, "hole_masses_by_direction_mₑ": {"in the ab plane": 0.42, "along c": 0.3}, "hole_density_of_states_mass_mₑ": 0.5, "effective_density_of_valence_states_at_300_K_per_cm3": 8.8e+18, "valence_top_at": "Γ", "distance_to_the_next_valence_band_eV": 0.01}, "structure": {"cell": {"a": 6.208, "c": 12.324}, "sites": [["In", "8d", 0.2836, 0.25, 0.125], ["Sb", "4a", 0, 0, 0], ["P", "4b", 0, 0, 0.5]], "relaxed_in": "r²SCAN+rVV10", "starting_structure": "a calculated one from the Alexandria database"}, "ground_state": {"method": "r²SCAN+rVV10", "program": "dft", "energy_above_hull_meV_per_atom": 22, "magnetic_order": "none"}, "notes_on_the_results": {"notes": ["The remaining notes are on the crystal's structure and ground state.", "In r²SCAN+rVV10, a gap as narrow as this crystal's is often half the real one, or less."]}, "run_times": {"this_property": ["r²SCAN+rVV10 single point with band energies (8 atoms, 5×5×5 k-mesh, bands at 30 k-points): 32 s on 4 vCPUs (Intel Xeon).", "r²SCAN+rVV10 single point with band energies, 5 runs (8 atoms, 5×5×5 k-mesh): from 15 s (bands at 114 k-points) to 25 s (bands at 320 k-points) on 16 vCPUs (AMD EPYC), summing to 99 s.", "BoltzTraP2, band interpolation and Boltzmann transport (8 atoms, 4 bands, 622 irreducible k-points): 15 s on 4 vCPUs (AMD EPYC).", "Together these used 30 vCPU-minutes."]}}